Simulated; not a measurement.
{"material": "amorphous Y₁O₀.₉₁N₀.₃₉ on InP", "family": "amorphous insulators on silicon, germanium and other cubic channels", "design": {"channel": "InP", "host": "Y", "guest": null, "share": 0.4, "nitrogen": 0.3}, "what": "one periodic stack of amorphous Y₁O₀.₉₁N₀.₃₉ and InP(001), with two interfaces", "formula": "In48Y61N27O63P40", "method": "A stack is periodic, with two abrupt interfaces on InP(001), and has no native oxide, interlayer, hydrogen or fixed charge. Both of the channel's faces end in In. The insulator has just enough extra anions to take the electrons of the faces' cut bonds. The insulator was melted and quenched between the faces by the learned potential PET-MAD, with every mass set to 25 u, under restraints that keep the channel whole, its back bonds free of anions, the anions apart and the film unpolarised. Then r²SCAN relaxed it for up to about eight steps at one k-point, with the channel's inner planes held, and lined up the two sides by the potentials at their atoms. The insulator's edges are medians over 6 cells of the glass alone, which PET-MAD quenched and r²SCAN relaxed. They are from PBE0 with 1/ε∞ of exact exchange, in one snapshot of PET-MAD's zero-point and 300 K vibrations. The channel's edges are HSE06's at r²SCAN's lattice, with the valence edge raised as spin–orbit coupling raises r²SCAN's. The code is our DFT code, but for the channel's lattice and spin–orbit shift and the glass's ε∞, which are VASP's.", "check_against_measurements": {"summary": "This method failed its check, against internal photoemission from one group on 12 channels and photoemission from seven groups on silicon. Between channels, a change in the insulator's conduction edge over the channel's valence edge was 0.68 eV off (root mean square), where 0.5 was allowed and predicting no change gives 0.70. A change of insulator was 0.69 eV off for electrons, against 0.64, and 0.87 for holes, against 0.92. Without silica, both were about twice as far off as predicting no change. Against internal photoemission, the conduction edges of insulators other than silica lay 0.5 eV too low on silicon, on average, and 0.5 eV too high on germanium. Barriers for holes were 0.7 eV too high on average, and Al₂O₃'s and HfO₂'s on silicon 0.9 to 2.3 eV too high. Nine of the alloy channels weren't compared, SiGe among them. The channel's gap, which the barrier for electrons subtracts, is unchecked, as are the density, the permittivity and the bonds.", "properties": {}}, "caveats": ["The potential feels no long-range field, and it sets where the ions near the interface end up, and so the interface's dipole. Melting eight pairs again in r²SCAN moved their mean barriers by up to 0.7 eV, and the standard errors leave that out.", "A stack has a gap if r²SCAN gives it over 0.3 eV at its one k-point. The others are averaged in, and the mean is unsound if they are the majority.", "By our own rule, a cell is partly crystallised if its cations' strongest Bragg peak is over half a perfect crystal's. Glassy ones have 0.15 to 0.4 of it, and some lie between.", "The hybrid's gaps of these glasses can miss those of real films by about 2 eV either way. Silica's is 9.9 eV against a measured 8.9 (Afanas'ev and Stesmans, 2000)."], "caution": "Some of these results are doubtful; see the notes after them.", "this_stack": {"electron_barrier_ev": 1.532, "hole_barrier_ev": 0.579, "r2scan_gap_at_one_k_point_ev": 1.277}, "mean_of_all_stacks": {"electron_barrier_ev": 1.646, "hole_barrier_ev": 0.465, "percent_with_a_gap": 80.0}, "partly_crystallised": false, "strongest_bragg_peak_of_the_cations": 0.378, "mean_atom_of_the_channel_faces": {"bonds_to_insulator_anions": 2.0, "bonds_to_insulator_cations": 0.5, "bonds_along_the_face": 0.0, "share_with_under_four_bonds": 0.062}, "largest_force_left_ev_angstrom": 0.147, "quench_ps": 13.8, "structure_from_learned_potential": {"lattice_angstrom": [[11.81, 0.0, 0.0], [0.0, 11.81, 0.0], [0.0, 0.0, 34.285]], "sites_fractional": [["In", 0.0092, 0.003, 0.4366], ["In", 0.2181, 0.237, 0.4189], ["In", 0.9899, 0.4664, 0.4437], ["In", 0.3012, 0.7891, 0.4312], ["In", 0.4859, 0.03, 0.4303], ["In", 0.739, 0.2556, 0.4299], ["In", 0.4618, 0.4466, 0.426], ["In", 0.8023, 0.7638, 0.4356], ["P", 0.1055, 0.3842, 0.3852], ["P", 0.3649, 0.126, 0.3816], ["P", 0.1318, 0.873, 0.393], ["P", 0.3796, 0.6232, 0.3889], ["P", 0.6228, 0.3761, 0.3843], ["P", 0.8719, 0.1207, 0.3907], ["P", 0.6347, 0.8782, 0.3938], ["P", 0.8906, 0.6153, 0.3934], ["In", 0.9914, 0.2454, 0.3446], ["In", 0.2434, 0.9922, 0.3429], ["In", 0.0038, 0.748, 0.3467], ["In", 0.2475, 0.5025, 0.3449], ["In", 0.4998, 0.249, 0.342], ["In", 0.749, 0.9985, 0.3457], ["In", 0.5075, 0.7526, 0.3465], ["In", 0.7552, 0.5071, 0.3453], ["P", 0.125, 0.125, 0.3014], ["P", 0.375, 0.375, 0.3014], ["P", 0.125, 0.625, 0.3014], ["P", 0.375, 0.875, 0.3014], ["P", 0.625, 0.125, 0.3014], ["P", 0.875, 0.375, 0.3014], ["P", 0.625, 0.625, 0.3014], ["P", 0.875, 0.875, 0.3014], ["In", 0.0, 0.0, 0.2583], ["In", 0.25, 0.25, 0.2583], ["In", 0.0, 0.5, 0.2583], ["In", 0.25, 0.75, 0.2583], ["In", 0.5, 0.0, 0.2583], ["In", 0.75, 0.25, 0.2583], ["In", 0.5, 0.5, 0.2583], ["In", 0.75, 0.75, 0.2583], ["P", 0.125, 0.375, 0.2153], ["P", 0.375, 0.125, 0.2153], ["P", 0.125, 0.875, 0.2153], ["P", 0.375, 0.625, 0.2153], ["P", 0.625, 0.375, 0.2153], ["P", 0.875, 0.125, 0.2153], ["P", 0.625, 0.875, 0.2153], ["P", 0.875, 0.625, 0.2153], ["In", 0.0, 0.25, 0.1722], ["In", 0.25, 0.0, 0.1722], ["In", 0.0, 0.75, 0.1722], ["In", 0.25, 0.5, 0.1722], ["In", 0.5, 0.25, 0.1722], ["In", 0.75, 0.0, 0.1722], ["In", 0.5, 0.75, 0.1722], ["In", 0.75, 0.5, 0.1722], ["P", 0.125, 0.125, 0.1292], ["P", 0.375, 0.375, 0.1292], ["P", 0.125, 0.625, 0.1292], ["P", 0.375, 0.875, 0.1292], ["P", 0.625, 0.125, 0.1292], ["P", 0.875, 0.375, 0.1292], ["P", 0.625, 0.625, 0.1292], ["P", 0.875, 0.875, 0.1292], ["In", 0.0061, 0.9975, 0.0849], ["In", 0.2535, 0.2482, 0.0841], ["In", 0.999, 0.5025, 0.0863], ["In", 0.2518, 0.7503, 0.0859], ["In", 0.5112, 0.9952, 0.084], ["In", 0.753, 0.2466, 0.0856], ["In", 0.5048, 0.4965, 0.0866], ["In", 0.7494, 0.7536, 0.0846], ["P", 0.1333, 0.3891, 0.0423], ["P", 0.3939, 0.1309, 0.04], ["P", 0.1365, 0.8774, 0.0397], ["P", 0.3952, 0.6326, 0.0424], ["P", 0.6429, 0.3879, 0.0414], ["P", 0.8816, 0.1252, 0.0407], ["P", 0.6452, 0.885, 0.037], ["P", 0.88, 0.6318, 0.043], ["In", 0.983, 0.2804, 0.0033], ["In", 0.3037, 0.9669, 0.0002], ["In", 0.0065, 0.7488, 0.9975], ["In", 0.2433, 0.5456, 0.0026], ["In", 0.5123, 0.2785, 0.9994], ["In", 0.7989, 0.9963, 0.9864], ["In", 0.5266, 0.7471, 0.9957], ["In", 0.7676, 0.5127, 0.9937], ["Y", 0.6341, 0.3981, 0.5987], ["Y", 0.248, 0.4151, 0.7516], ["O", 0.9084, 0.8469, 0.7074], ["Y", 0.4442, 0.3618, 0.8171], ["N", 0.02, 0.0685, 0.7234], ["Y", 0.0623, 0.0472, 0.5909], ["Y", 0.7742, 0.7166, 0.7376], ["O", 0.6561, 0.8554, 0.8884], ["Y", 0.3051, 0.4927, 0.4944], ["Y", 0.603, 0.8733, 0.5812], ["Y", 0.2683, 0.6109, 0.8329], ["O", 0.7487, 0.0282, 0.829], ["N", 0.3118, 0.3612, 0.5405], ["O", 0.662, 0.6463, 0.9639], ["O", 0.2105, 0.1779, 0.8818], ["O", 0.2738, 0.7728, 0.6326], ["N", 0.3311, 0.3348, 0.4559], ["N", 0.5625, 0.2571, 0.5612], ["Y", 0.5595, 0.8863, 0.7157], ["Y", 0.7113, 0.1239, 0.5647], ["Y", 0.6894, 0.5134, 0.831], ["Y", 0.8705, 0.8907, 0.5402], ["Y", 0.6129, 0.6417, 0.6563], ["Y", 0.522, 0.9495, 0.9228], ["N", 0.4891, 0.5281, 0.6196], ["N", 0.6103, 0.1535, 0.4614], ["Y", 0.7065, 0.4989, 0.4916], ["Y", 0.4081, 0.482, 0.911], ["O", 0.2185, 0.6139, 0.5651], ["Y", 0.151, 0.3159, 0.844], ["Y", 0.3174, 0.8661, 0.7697], ["Y", 0.6739, 0.3819, 0.7233], ["O", 0.7917, 0.1642, 0.7667], ["Y", 0.0995, 0.7358, 0.61], ["Y", 0.3404, 0.1032, 0.8401], ["N", 0.8481, 0.4239, 0.8176], ["O", 0.1408, 0.9014, 0.8992], ["O", 0.7362, 0.4953, 0.5529], ["Y", 0.9321, 0.3019, 0.5946], ["O", 0.0293, 0.2575, 0.7941], ["O", 0.779, 0.0582, 0.6879], ["Y", 0.15, 0.1449, 0.764], ["Y", 0.4109, 0.3995, 0.6603], ["O", 0.2426, 0.0824, 0.6047], ["Y", 0.2675, 0.6806, 0.6899], ["Y", 0.6262, 0.1523, 0.6599], ["Y", 0.7968, 0.0284, 0.8919], ["Y", 0.7098, 0.9899, 0.4698], ["O", 0.3025, 0.4287, 0.8628], ["N", 0.4358, 0.0969, 0.8988], ["O", 0.1096, 0.5336, 0.4837], ["O", 0.3366, 0.5166, 0.7045], ["O", 0.8016, 0.6334, 0.8687], ["O", 0.0742, 0.2624, 0.9471], ["Y", 0.3895, 0.1993, 0.5846], ["O", 0.2657, 0.4355, 0.9518], ["O", 0.0275, 0.4234, 0.8854], ["N", 0.6928, 0.9529, 0.5291], ["Y", 0.2421, 0.7686, 0.9282], ["O", 0.0659, 0.2894, 0.543], ["O", 0.5499, 0.4217, 0.8679], ["O", 0.2226, 0.0731, 0.9615], ["O", 0.4254, 0.7595, 0.7221], ["O", 0.4525, 0.0002, 0.761], ["O", 0.4274, 0.2023, 0.6499], ["Y", 0.9117, 0.1907, 0.6887], ["Y", 0.7465, 0.8334, 0.8267], ["N", 0.1274, 0.6466, 0.9652], ["Y", 0.2227, 0.2332, 0.5063], ["Y", 0.964, 0.5583, 0.8484], ["O", 0.5882, 0.4397, 0.781], ["O", 0.7799, 0.5796, 0.6397], ["N", 0.0217, 0.1883, 0.6341], ["O", 0.9075, 0.8239, 0.7894], ["Y", 0.0825, 0.0719, 0.9199], ["N", 0.0113, 0.9002, 0.6272], ["O", 0.2107, 0.9904, 0.8042], ["O", 0.8836, 0.8682, 0.8747], ["O", 0.7544, 0.2229, 0.8824], ["O", 0.9822, 0.725, 0.5522], ["N", 0.8923, 0.407, 0.9665], ["Y", 0.1707, 0.4313, 0.5796], ["N", 0.8855, 0.8987, 0.4688], ["Y", 0.3589, 0.9386, 0.5271], ["N", 0.8469, 0.3654, 0.4687], ["O", 0.5759, 0.2024, 0.727], ["O", 0.1929, 0.8706, 0.5409], ["O", 0.6962, 0.678, 0.4767], ["Y", 0.5718, 0.2335, 0.8923], ["N", 0.4774, 0.3162, 0.9429], ["N", 0.398, 0.8479, 0.9633], ["N", 0.1069, 0.5084, 0.7842], ["O", 0.6722, 0.0366, 0.9434], ["Y", 0.9529, 0.2148, 0.4998], ["N", 0.9043, 0.0914, 0.5476], ["O", 0.6675, 0.6773, 0.7941], ["O", 0.6862, 0.0165, 0.615], ["O", 0.8748, 0.8392, 0.9659], ["Y", 0.4988, 0.6166, 0.7635], ["O", 0.5225, 0.1897, 0.8273], ["Y", 0.8183, 0.9002, 0.6495], ["O", 0.9681, 0.1427, 0.8697], ["O", 0.4489, 0.9942, 0.5812], ["N", 0.4257, 0.8869, 0.4629], ["Y", 0.9499, 0.4167, 0.7635], ["O", 0.3082, 0.6849, 0.4836], ["O", 0.9027, 0.0936, 0.943], ["Y", 0.8514, 0.6112, 0.5815], ["Y", 0.8582, 0.2191, 0.8226], ["Y", 0.3653, 0.9468, 0.6361], ["Y", 0.5074, 0.7103, 0.4855], ["Y", 0.4032, 0.1331, 0.7149], ["Y", 0.1365, 0.7061, 0.516], ["Y", 0.4919, 0.2733, 0.5012], ["O", 0.9133, 0.5981, 0.7356], ["Y", 0.9004, 0.2766, 0.9165], ["Y", 0.3078, 0.2142, 0.9352], ["N", 0.8661, 0.3708, 0.7049], ["N", 0.9867, 0.4845, 0.6049], ["Y", 0.0472, 0.6922, 0.7668], ["Y", 0.1993, 0.1933, 0.6578], ["O", 0.6878, 0.9068, 0.7622], ["N", 0.5138, 0.4944, 0.4847], ["O", 0.3677, 0.5075, 0.7878], ["N", 0.2853, 0.2532, 0.8027], ["O", 0.474, 0.7697, 0.5431], ["Y", 0.0815, 0.4597, 0.9439], ["O", 0.6931, 0.7942, 0.6845], ["O", 0.1771, 0.7891, 0.7336], ["Y", 0.3948, 0.6689, 0.5919], ["O", 0.504, 0.0089, 0.6758], ["N", 0.0977, 0.1495, 0.4615], ["O", 0.3336, 0.6499, 0.894], ["O", 0.2628, 0.3442, 0.6247], ["Y", 0.621, 0.0957, 0.7828], ["O", 0.6017, 0.3544, 0.6649], ["O", 0.6347, 0.5802, 0.7166], ["O", 0.2586, 0.0117, 0.6866], ["O", 0.5054, 0.7812, 0.6278], ["Y", 0.9348, 0.5238, 0.6697], ["Y", 0.0487, 0.8755, 0.8445], ["Y", 0.0828, 0.9183, 0.691], ["N", 0.2495, 0.2518, 0.7174], ["Y", 0.7736, 0.7459, 0.9195], ["O", 0.3646, 0.1274, 0.5186], ["O", 0.0932, 0.6486, 0.6667], ["N", 0.0954, 0.7018, 0.8335], ["Y", 0.8617, 0.9862, 0.7486], ["O", 0.3812, 0.732, 0.8031], ["O", 0.7599, 0.2557, 0.6118], ["O", 0.7765, 0.794, 0.5913]]}, "structure_after_r2scan": {"lattice_angstrom": [[11.81, 0.0, 0.0], [0.0, 11.81, 0.0], [0.0, 0.0, 34.285]], "sites_fractional": [["In", 0.0006, 0.9986, 0.4388], ["In", 0.2104, 0.2341, 0.4193], ["In", 0.9784, 0.4651, 0.4433], ["In", 0.2916, 0.7861, 0.4323], ["In", 0.4799, 0.0274, 0.4336], ["In", 0.7283, 0.2537, 0.4306], ["In", 0.4521, 0.445, 0.4273], ["In", 0.7901, 0.7636, 0.4371], ["P", 0.1002, 0.3842, 0.3855], ["P", 0.3614, 0.1235, 0.3832], ["P", 0.1253, 0.8728, 0.3936], ["P", 0.3749, 0.6234, 0.3896], ["P", 0.6148, 0.3764, 0.385], ["P", 0.8666, 0.1206, 0.3916], ["P", 0.629, 0.88, 0.3952], ["P", 0.8828, 0.6166, 0.3942], ["In", 0.9888, 0.2431, 0.3452], ["In", 0.2414, 0.9901, 0.3437], ["In", 0.0008, 0.7457, 0.3475], ["In", 0.2452, 0.5009, 0.3455], ["In", 0.496, 0.2454, 0.3427], ["In", 0.7467, 0.9969, 0.3465], ["In", 0.5055, 0.7509, 0.3475], ["In", 0.7515, 0.5047, 0.346], ["P", 0.125, 0.125, 0.3014], ["P", 0.375, 0.375, 0.3014], ["P", 0.125, 0.625, 0.3014], ["P", 0.375, 0.875, 0.3014], ["P", 0.625, 0.125, 0.3014], ["P", 0.875, 0.375, 0.3014], ["P", 0.625, 0.625, 0.3014], ["P", 0.875, 0.875, 0.3014], ["In", 0.0, 0.0, 0.2583], ["In", 0.25, 0.25, 0.2583], ["In", 0.0, 0.5, 0.2583], ["In", 0.25, 0.75, 0.2583], ["In", 0.5, 0.0, 0.2583], ["In", 0.75, 0.25, 0.2583], ["In", 0.5, 0.5, 0.2583], ["In", 0.75, 0.75, 0.2583], ["P", 0.125, 0.375, 0.2153], ["P", 0.375, 0.125, 0.2153], ["P", 0.125, 0.875, 0.2153], ["P", 0.375, 0.625, 0.2153], ["P", 0.625, 0.375, 0.2153], ["P", 0.875, 0.125, 0.2153], ["P", 0.625, 0.875, 0.2153], ["P", 0.875, 0.625, 0.2153], ["In", 0.0, 0.25, 0.1722], ["In", 0.25, 0.0, 0.1722], ["In", 0.0, 0.75, 0.1722], ["In", 0.25, 0.5, 0.1722], ["In", 0.5, 0.25, 0.1722], ["In", 0.75, 0.0, 0.1722], ["In", 0.5, 0.75, 0.1722], ["In", 0.75, 0.5, 0.1722], ["P", 0.125, 0.125, 0.1292], ["P", 0.375, 0.375, 0.1292], ["P", 0.125, 0.625, 0.1292], ["P", 0.375, 0.875, 0.1292], ["P", 0.625, 0.125, 0.1292], ["P", 0.875, 0.375, 0.1292], ["P", 0.625, 0.625, 0.1292], ["P", 0.875, 0.875, 0.1292], ["In", 0.0046, 0.9984, 0.0844], ["In", 0.2532, 0.2463, 0.0839], ["In", 0.999, 0.501, 0.0868], ["In", 0.2511, 0.7496, 0.0856], ["In", 0.5082, 0.9977, 0.0836], ["In", 0.7518, 0.2452, 0.085], ["In", 0.5025, 0.4976, 0.0862], ["In", 0.7467, 0.7547, 0.0849], ["P", 0.1288, 0.3843, 0.0428], ["P", 0.3865, 0.1257, 0.0382], ["P", 0.1323, 0.873, 0.04], ["P", 0.3883, 0.6297, 0.0416], ["P", 0.635, 0.3837, 0.0412], ["P", 0.8733, 0.1173, 0.0399], ["P", 0.638, 0.882, 0.0375], ["P", 0.8751, 0.6277, 0.045], ["In", 0.9748, 0.2777, 0.0053], ["In", 0.2992, 0.9563, 0.9986], ["In", 0.001, 0.74, 0.9989], ["In", 0.2335, 0.541, 0.0025], ["In", 0.5005, 0.2787, 0.9982], ["In", 0.7922, 0.9723, 0.9859], ["In", 0.5183, 0.7462, 0.9949], ["In", 0.7593, 0.5129, 0.9958], ["Y", 0.6182, 0.3954, 0.6008], ["Y", 0.2237, 0.4118, 0.751], ["O", 0.8886, 0.8387, 0.7073], ["Y", 0.4182, 0.3589, 0.8162], ["N", 0.9945, 0.0659, 0.7224], ["Y", 0.0447, 0.0435, 0.59], ["Y", 0.7475, 0.7113, 0.7384], ["O", 0.6029, 0.7809, 0.8826], ["Y", 0.29, 0.4903, 0.4946], ["Y", 0.5828, 0.8697, 0.5823], ["Y", 0.2397, 0.607, 0.8314], ["O", 0.6443, 0.9954, 0.846], ["N", 0.294, 0.3613, 0.5413], ["O", 0.6535, 0.6435, 0.9675], ["O", 0.193, 0.1669, 0.8826], ["O", 0.2484, 0.7689, 0.6341], ["N", 0.3206, 0.3323, 0.457], ["N", 0.5441, 0.2527, 0.5641], ["Y", 0.5359, 0.8836, 0.7169], ["Y", 0.6917, 0.12, 0.5665], ["Y", 0.6622, 0.5133, 0.8312], ["Y", 0.8533, 0.8836, 0.543], ["Y", 0.59, 0.6403, 0.6562], ["Y", 0.5088, 0.9201, 0.9107], ["N", 0.4674, 0.5264, 0.6198], ["N", 0.6015, 0.1556, 0.4645], ["Y", 0.6938, 0.4949, 0.4912], ["Y", 0.3849, 0.4778, 0.9095], ["O", 0.1951, 0.6147, 0.567], ["Y", 0.1337, 0.306, 0.8457], ["Y", 0.2903, 0.8636, 0.7684], ["Y", 0.6476, 0.38, 0.7235], ["O", 0.7712, 0.1254, 0.7845], ["Y", 0.0755, 0.7276, 0.611], ["Y", 0.3178, 0.0954, 0.838], ["N", 0.8211, 0.4265, 0.8143], ["O", 0.1097, 0.8938, 0.8988], ["O", 0.7203, 0.4844, 0.5525], ["Y", 0.9129, 0.298, 0.5924], ["O", 0.0094, 0.2613, 0.7946], ["O", 0.7559, 0.0535, 0.6899], ["Y", 0.1241, 0.1424, 0.7634], ["Y", 0.3898, 0.3975, 0.6602], ["O", 0.2233, 0.0754, 0.6056], ["Y", 0.2426, 0.6753, 0.6905], ["Y", 0.6033, 0.148, 0.6618], ["Y", 0.7807, 0.0289, 0.8894], ["Y", 0.7074, 0.9937, 0.4726], ["O", 0.2767, 0.4226, 0.8629], ["N", 0.4211, 0.0842, 0.8975], ["O", 0.0952, 0.5328, 0.484], ["O", 0.3214, 0.5142, 0.7061], ["O", 0.7838, 0.6187, 0.8713], ["O", 0.0546, 0.2544, 0.9482], ["Y", 0.3715, 0.1929, 0.5856], ["O", 0.252, 0.4332, 0.9524], ["O", 0.001, 0.4112, 0.8852], ["N", 0.676, 0.9454, 0.5302], ["Y", 0.2208, 0.7657, 0.9275], ["O", 0.05, 0.2882, 0.5423], ["O", 0.5249, 0.4173, 0.8667], ["O", 0.2056, 0.0541, 0.9605], ["O", 0.4004, 0.7583, 0.7217], ["O", 0.4273, 0.996, 0.7629], ["O", 0.4015, 0.1978, 0.6517], ["Y", 0.8912, 0.1839, 0.6843], ["Y", 0.7018, 0.8205, 0.8284], ["N", 0.1173, 0.639, 0.9657], ["Y", 0.2099, 0.2312, 0.5067], ["Y", 0.9391, 0.55, 0.8478], ["O", 0.5607, 0.4369, 0.7805], ["O", 0.7511, 0.5651, 0.6382], ["N", 0.0045, 0.1858, 0.6318], ["O", 0.8799, 0.8199, 0.7895], ["Y", 0.0626, 0.0654, 0.9206], ["N", 0.9878, 0.8979, 0.6263], ["O", 0.1856, 0.9876, 0.8029], ["O", 0.8447, 0.863, 0.8729], ["O", 0.7348, 0.2221, 0.8834], ["O", 0.9622, 0.7198, 0.5529], ["N", 0.8829, 0.4048, 0.9689], ["Y", 0.151, 0.429, 0.5796], ["N", 0.8779, 0.8932, 0.4712], ["Y", 0.3418, 0.9359, 0.5279], ["N", 0.8367, 0.364, 0.4686], ["O", 0.5582, 0.1968, 0.7289], ["O", 0.1736, 0.8715, 0.5393], ["O", 0.6838, 0.6746, 0.4776], ["Y", 0.5508, 0.2289, 0.8878], ["N", 0.4633, 0.3071, 0.9416], ["N", 0.3897, 0.839, 0.9601], ["N", 0.085, 0.513, 0.7806], ["O", 0.6775, 0.9454, 0.9373], ["Y", 0.9401, 0.2136, 0.4986], ["N", 0.8832, 0.0915, 0.546], ["O", 0.6383, 0.6691, 0.7931], ["O", 0.6671, 0.0113, 0.6165], ["O", 0.8745, 0.8233, 0.9666], ["Y", 0.4688, 0.6099, 0.7618], ["O", 0.492, 0.1898, 0.8271], ["Y", 0.7961, 0.8947, 0.6504], ["O", 0.9457, 0.1339, 0.8704], ["O", 0.43, 0.9904, 0.5826], ["N", 0.4133, 0.8851, 0.4648], ["Y", 0.9293, 0.4176, 0.7614], ["O", 0.2929, 0.6834, 0.4848], ["O", 0.8758, 0.0883, 0.9441], ["Y", 0.8301, 0.6037, 0.5813], ["Y", 0.8464, 0.2351, 0.8253], ["Y", 0.3443, 0.9413, 0.6377], ["Y", 0.4952, 0.7097, 0.487], ["Y", 0.381, 0.1308, 0.7165], ["Y", 0.1183, 0.7048, 0.5165], ["Y", 0.4772, 0.2733, 0.5037], ["O", 0.8858, 0.5932, 0.7342], ["Y", 0.8796, 0.2719, 0.9205], ["Y", 0.3033, 0.1884, 0.9341], ["N", 0.8418, 0.3599, 0.7052], ["N", 0.964, 0.4804, 0.6049], ["Y", 0.0182, 0.6921, 0.765], ["Y", 0.1808, 0.1914, 0.6575], ["O", 0.6629, 0.9014, 0.7644], ["N", 0.5007, 0.4921, 0.4861], ["O", 0.3404, 0.5036, 0.7883], ["N", 0.2608, 0.2462, 0.8026], ["O", 0.4564, 0.7654, 0.5445], ["Y", 0.0691, 0.4523, 0.9428], ["O", 0.6693, 0.7909, 0.6857], ["O", 0.1508, 0.7871, 0.7327], ["Y", 0.3721, 0.6675, 0.5926], ["O", 0.4821, 0.0063, 0.6773], ["N", 0.0874, 0.1481, 0.4617], ["O", 0.3047, 0.6438, 0.8929], ["O", 0.2411, 0.344, 0.6255], ["Y", 0.5919, 0.079, 0.7888], ["O", 0.5778, 0.3478, 0.6654], ["O", 0.6098, 0.5753, 0.7159], ["O", 0.2388, 0.0059, 0.6889], ["O", 0.4802, 0.7807, 0.6288], ["Y", 0.9081, 0.5155, 0.6691], ["Y", 0.0151, 0.8656, 0.8442], ["Y", 0.0609, 0.916, 0.6904], ["N", 0.2243, 0.2485, 0.7178], ["Y", 0.7476, 0.7443, 0.9195], ["O", 0.3503, 0.1249, 0.5198], ["O", 0.0689, 0.6399, 0.6674], ["N", 0.0653, 0.6951, 0.8338], ["Y", 0.8392, 0.9785, 0.748], ["O", 0.3504, 0.7279, 0.8019], ["O", 0.7443, 0.2501, 0.6137], ["O", 0.7546, 0.7862, 0.5937]]}, "definitions": "The barrier for holes is the channel's valence edge less the insulator's, and that for electrons is the insulator's conduction edge less the channel's. By our own rule, the glass's valence edge passes over one filled level for every 20 anions, which in oxides usually puts it 0.2 to 0.7 eV under the highest, and with nitrogen can put it further. Its conduction edge passes over up to as many empty levels that are spread over fewer than ten atoms.", "notes_on_the_results": {"caveats": ["Half or more of this design's stacks partly crystallised, so its mean barriers aren't those of a wholly amorphous insulator."]}, "run_times": ["r²SCAN and HSE06 on the channel's crystal in our DFT code (8 atoms): 28 s on 16 vCPUs (AMD EPYC).", "melt, quench and vibrations of the glass with PET-MAD, 6 runs (99 atoms): 997 to 1,136 s each on 4 vCPUs (Intel Xeon).", "r²SCAN relaxation of the glass in our DFT code, 6 runs (99 atoms): 90 to 743 s each on 16 vCPUs (AMD EPYC).", "levels of the glass in our DFT code, once with HSE06 and twice with dielectric-dependent PBE0, 6 runs (99 atoms): 201 to 365 s each on 16 vCPUs (AMD EPYC).", "melt and quench of the insulator on the channel with PET-MAD, 10 runs (239 atoms): 872 to 1,467 s each on 16 vCPUs (AMD EPYC).", "r²SCAN relaxation of the stack in our DFT code, 10 runs (239 atoms): 230 to 453 s each on 16 vCPUs (AMD EPYC)."]}